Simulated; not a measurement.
{"material": "amorphous Si₆₀Mg₂₁Ti₁₂B₇ oxide", "family": "silicate glasses and oxynitrides", "design": {"base": "Si", "second": "Ti", "second_percent": 12, "third": "B", "third_percent": 7, "fourth": "Mg", "fourth_percent": 21, "nitrogen": 0}, "nominal_atomic_percent": {"B": 2.54, "Mg": 7.62, "O": 63.7, "Si": 21.78, "Ti": 4.36}, "method": "One cell of this glass, which learned potentials quenched from the melt and DFT then relaxed. One cell's values scatter about the glass's. Springs kept the hot anions from pairing. So fast a quench leaves more disorder than a real glass has, and the composition may really crystallise or unmix. VASP then calculated the cells in r²SCAN+rVV10 at one k-point, without spin. A cell counts as relaxed if no force is over 0.15 eV/Å. A learned potential proposes how the ions follow a strain or a field, and directions in which it slides are pinned. That can leave one cell's modulus a fifth too high. The moduli are Voigt's averages, an upper bound. Neighbours are counted within 1.32 times the cation's usual distance to its three nearest anions, and their means are over the cations. The mean bond length averages each kind of bond's median. The formation energy is from the elements' crystals and molecules, whose runs had their own cutoff and k-meshes, with no correction. The electrons' responses are plain r²SCAN's. The spectrum is of independent electrons on a finer mesh, with the empty bands raised by HSE06's shift. Tauc's line is fitted where α is 30,000 to 100,000 per cm, and no gap is given where it ends well below the cells' lowest transitions. The index is at 633 nm, from ε∞ in a finite field, with that spectrum's dispersion.", "check_against_measurements": {"summary": "Against measurements on dense films and bulk glasses of oxides and oxynitrides, this method's mean error, and its root-mean-square error in a change, were: density 1% low and 5% (45 cases); Young's modulus 18% low and 21% (29 cases); index 1% high and 3% (34 cases); dielectric constant κ 3% low and 37% (76 cases); Tauc gap 13% low and 23% (31 cases, and 1 with no value). Over amorphous materials of all sorts, they were 1% high and 2% for 50 bond lengths, and 1% high and 13% for 53 coordination numbers. No formation energy or thermal conductivity was compared.", "properties": {"density": {"bar": "met", "least_change_taken_as_resolved": "12%"}, "Young's modulus": {"bar": "missed, with an error in a change of 21% (23% among films), against a bar of 11% and 64% for predicting no change", "least_change_taken_as_resolved": "26%"}, "refractive index": {"bar": "missed, with an error in a change of 4.1% among films, against a bar of 3.5% and 19% for predicting no change", "least_change_taken_as_resolved": "7%"}, "dielectric constant κ": {"bar": "missed, with an error in a change of 37% (45% among films), against a bar of 15% and 90% for predicting no change", "least_change_taken_as_resolved": "57%"}, "Tauc gap": {"bar": "missed, with an error in a change of 23%, against a bar of 9% and 39% for predicting no change", "least_change_taken_as_resolved": "26%"}, "mean bond length": {"bar": "missed, with an error in a change of 2.7% among films, against a bar of 2% and 22% for predicting no change", "least_change_taken_as_resolved": "4%"}, "mean coordination number": {"bar": "missed, with an error in a change of 13% (15% among films), against a bar of 10% and 69% for predicting no change", "least_change_taken_as_resolved": "17%"}}}, "atoms_in_the_cell": {"B": 2, "Mg": 8, "O": 63, "Si": 22, "Ti": 4}, "density_g_per_cm3": 2.632, "youngs_modulus_gpa": 77.309, "mean_coordination": 4.167, "mean_bond_length_angstrom": 1.751, "formation_energy_ev_per_atom": -2.962, "static_dielectric_constant": 6.245, "refractive_index": 1.613, "tauc_gap_ev": 4.85, "bulk_modulus_gpa": 52.173, "shear_modulus_gpa": 30.849, "electronic_dielectric_constant": 2.553, "hse06_gap_between_levels_at_gamma_ev": 4.066, "failures": [], "structure_from_the_learned_potential": {"cubic_cell_side_angstrom": 10.888, "positions_angstrom": {"B": [[3.713, 10.086, 2.321], [3.055, 6.747, 9.707]], "Mg": [[1.301, 10.562, 3.626], [5.947, 7.287, 10.574], [9.476, 4.657, 7.083], [6.074, 1.072, 5.928], [2.949, 1.853, 1.503], [0.322, 5.509, 10.337], [9.251, 0.318, 1.333], [7.579, 9.184, 0.185]], "O": [[5.179, 5.492, 6.185], [6.165, 2.139, 7.651], [6.737, 4.565, 0.922], [10.032, 10.745, 7.001], [2.691, 6.647, 2.234], [6.033, 9.155, 9.863], [7.331, 0.316, 0.725], [4.976, 8.236, 5.82], [6.792, 2.959, 5.18], [5.177, 10.135, 7.579], [0.456, 7.884, 7.182], [2.298, 5.574, 10.086], [7.694, 4.03, 7.778], [10.698, 2.763, 3.969], [4.54, 4.034, 10.234], [1.42, 1.056, 5.213], [7.59, 0.067, 5.981], [9.537, 9.398, 0.526], [4.253, 4.517, 1.888], [0.045, 5.385, 8.284], [8.771, 1.677, 8.449], [9.772, 5.088, 5.295], [0.522, 6.088, 3.48], [4.199, 0.161, 5.558], [5.26, 0.705, 9.88], [8.946, 6.795, 7.684], [4.336, 2.9, 5.961], [3.55, 9.66, 1.016], [7.822, 7.425, 9.991], [5.131, 6.772, 3.179], [6.968, 8.747, 3.771], [3.445, 9.784, 9.352], [8.138, 9.207, 7.96], [9.586, 4.644, 10.791], [10.798, 0.526, 2.557], [6.379, 8.161, 1.357], [6.32, 7.172, 7.858], [3.427, 5.014, 4.228], [2.472, 6.494, 6.21], [3.026, 0.305, 2.723], [9.031, 8.848, 5.482], [4.167, 6.933, 10.329], [10.592, 7.494, 9.702], [3.424, 4.536, 7.9], [2.38, 0.824, 10.614], [2.716, 9.145, 6.623], [1.156, 9.418, 10.685], [4.605, 9.404, 3.082], [9.221, 4.776, 2.656], [2.063, 3.137, 9.727], [7.238, 6.857, 5.471], [0.388, 1.241, 8.877], [0.394, 7.286, 1.156], [10.435, 2.486, 6.633], [9.442, 2.334, 1.556], [7.125, 2.528, 10.137], [5.281, 2.25, 1.063], [2.798, 1.364, 7.9], [1.319, 8.711, 3.252], [2.53, 7.447, 8.659], [9.044, 7.092, 3.591], [1.858, 3.369, 5.834], [1.3, 2.722, 1.787]], "Si": [[7.771, 7.691, 8.427], [1.906, 1.621, 9.236], [3.151, 4.31, 9.44], [2.605, 10.058, 10.677], [6.295, 1.344, 0.053], [5.284, 3.926, 0.8], [5.876, 6.963, 6.306], [10.857, 2.161, 2.435], [10.779, 8.461, 0.133], [8.097, 7.909, 4.566], [5.028, 10.13, 9.19], [3.878, 5.775, 2.881], [9.872, 5.697, 3.847], [7.45, 2.594, 8.536], [4.253, 9.592, 6.359], [2.069, 7.745, 7.152], [0.573, 2.485, 5.334], [5.75, 8.251, 2.803], [1.228, 7.267, 2.627], [10.138, 1.278, 7.72], [10.494, 6.923, 8.164], [8.636, 9.967, 6.586]], "Ti": [[8.608, 4.052, 1.159], [3.193, 4.859, 6.009], [3.067, 1.651, 6.132], [6.116, 3.734, 6.476]]}}, "structure_relaxed_by_dft": {"cubic_cell_side_angstrom": 10.866, "positions_angstrom": {"B": [[3.705, 10.064, 2.337], [3.049, 6.742, 9.676]], "Mg": [[1.297, 10.538, 3.635], [5.945, 7.253, 10.561], [9.433, 4.668, 7.08], [6.075, 1.085, 5.876], [2.941, 1.841, 1.505], [0.32, 5.498, 10.305], [9.223, 0.318, 1.361], [7.561, 9.164, 0.2]], "O": [[5.165, 5.481, 6.161], [6.134, 2.122, 7.626], [6.737, 4.558, 0.914], [10.032, 10.716, 6.997], [2.699, 6.644, 2.218], [6.04, 9.125, 9.835], [7.31, 0.309, 0.744], [4.971, 8.221, 5.798], [6.77, 2.959, 5.153], [5.169, 10.111, 7.565], [0.442, 7.885, 7.15], [2.294, 5.566, 10.07], [7.658, 4.02, 7.766], [10.673, 2.776, 3.954], [4.542, 4.02, 10.212], [1.414, 1.073, 5.202], [7.594, 0.08, 5.969], [9.508, 9.382, 0.542], [4.26, 4.529, 1.881], [0.051, 5.379, 8.259], [8.733, 1.657, 8.432], [9.757, 5.075, 5.291], [0.54, 6.052, 3.466], [4.202, 0.175, 5.539], [5.235, 0.695, 9.875], [8.919, 6.773, 7.668], [4.315, 2.906, 5.936], [3.532, 9.632, 1.032], [7.815, 7.398, 9.984], [5.125, 6.757, 3.208], [6.968, 8.728, 3.769], [3.438, 9.743, 9.339], [8.136, 9.191, 7.95], [9.564, 4.628, 10.749], [10.788, 0.533, 2.555], [6.36, 8.133, 1.36], [6.306, 7.159, 7.838], [3.406, 4.99, 4.213], [2.47, 6.492, 6.187], [3.021, 0.31, 2.742], [9.027, 8.826, 5.475], [4.171, 6.928, 10.279], [10.563, 7.491, 9.674], [3.439, 4.532, 7.884], [2.38, 0.818, 10.599], [2.712, 9.142, 6.599], [1.146, 9.4, 10.667], [4.604, 9.383, 3.096], [9.208, 4.76, 2.648], [2.065, 3.133, 9.703], [7.234, 6.831, 5.451], [0.378, 1.249, 8.879], [0.388, 7.261, 1.151], [10.402, 2.486, 6.625], [9.43, 2.333, 1.538], [7.095, 2.516, 10.119], [5.266, 2.244, 1.079], [2.793, 1.345, 7.883], [1.314, 8.691, 3.244], [2.501, 7.435, 8.635], [9.051, 7.079, 3.575], [1.844, 3.381, 5.84], [1.306, 2.742, 1.773]], "Si": [[7.751, 7.677, 8.42], [1.904, 1.614, 9.223], [3.153, 4.306, 9.424], [2.6, 10.027, 10.663], [6.272, 1.334, 0.068], [5.281, 3.918, 0.8], [5.868, 6.946, 6.285], [10.843, 2.169, 2.422], [10.749, 8.443, 0.135], [8.098, 7.886, 4.556], [5.02, 10.099, 9.175], [3.872, 5.768, 2.883], [9.867, 5.676, 3.838], [7.414, 2.58, 8.517], [4.253, 9.581, 6.336], [2.057, 7.742, 7.124], [0.56, 2.506, 5.326], [5.743, 8.229, 2.813], [1.23, 7.245, 2.615], [10.114, 1.277, 7.713], [10.471, 6.918, 8.138], [8.633, 9.95, 6.575]], "Ti": [[8.595, 4.043, 1.149], [3.178, 4.847, 5.998], [3.054, 1.642, 6.115], [6.079, 3.727, 6.454]]}}, "run_times": ["melt and quench on the learned potential PET-MAD-S 1.6 (with VASP's single points, to correct its pressure), 6 runs (97 to 102 atoms): 6,916 to 9,325 s each on 4 vCPUs (AMD EPYC).", "r²SCAN+rVV10 relaxation in VASP, 6 runs (97 to 102 atoms): 204 to 2,173 s each on 16 vCPUs (AMD EPYC, Intel Xeon).", "r²SCAN response to a field in VASP, 4 runs (97 to 99 atoms): 732 to 3,331 s each on 16 vCPUs (AMD EPYC, Intel Xeon).", "r²SCAN+rVV10 force constants in VASP, 4 runs (97 to 99 atoms): 486 to 1,079 s each on 16 vCPUs (AMD EPYC, Intel Xeon).", "r²SCAN+rVV10 elastic constants in VASP, 6 runs (97 to 102 atoms): 813 to 2,807 s each on 16 vCPUs (AMD EPYC, Intel Xeon).", "HSE06 levels in VASP, 4 runs (97 to 99 atoms): 111 to 194 s each on 16 vCPUs (AMD EPYC, Intel Xeon).", "r²SCAN optical spectrum in VASP, 4 runs (97 to 99 atoms): 344 to 688 s each on 16 vCPUs (AMD EPYC, Intel Xeon).", "r²SCAN response to a field in VASP (again, by damped steps, as the Born charges had missed their sum rule), 3 runs (97 to 99 atoms): 2,098 to 3,444 s each on 16 vCPUs (AMD EPYC)."]}